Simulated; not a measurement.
{"subject": "Segregation of Si in place of Co to the coincidence interface of Si-terminated CoSi2(111) with N-terminated WC-type TaN(0001)", "series": ["Guests in place of Co at the coincidence interface of Si-terminated CoSi2(111) with N-terminated WC-type TaN(0001), in which the guest changes", "Si in place of Co at the interfaces of CoSi2 (fluorite), in which the other material or the faces that meet changes"], "method": "Plane-wave PAW r²SCAN, at a cutoff of 510 eV, with no spin–orbit coupling, zero-point energy or entropy. The periodic cell has 189 sites and one guest for every 0.86 nm² of the interface, 9.9 Å from its images. Its size is fixed, and its second interface, whose atoms are held, is 15.2 Å away across the CoSi2. The learned potential PET-MAD proposed forms at the interface from 51 starts. r²SCAN relaxed 7 of those forms, mostly the likeliest to be lowest. The perfect crystal, in a cell of 96 sites, was searched likewise. A guest beside a vacancy wasn't tried, and a large one may lie lower there. Nor was it tried on the sites of the TaN or inside that, where it may lie lower. Relaxations ran to 0.015 eV/Å, looser than the program's default, on 4 k-points with a Gaussian smearing of 0.25 eV. Each energy is a single point on 28 k-points, at a smearing of 0.15 eV, with a search for lower electronic states, extrapolated to no smearing. In those the program solves a few k-points and interpolates to the rest, which isn't its default, and the search's trials take a coarser mesh. The other cells' meshes are about as dense. The other methods are such single points on r²SCAN's lowest structures, scaled to their own volume of CoSi2: PBEsol (480 eV, lengths × 0.9993) and RPBE (480 eV, lengths × 1.0144). Neighbours are an element's atoms up to 1.25 times as far as its nearest. A segregation energy is a form's energy less that of the guest's lowest form in the perfect crystal, so a negative one means that the interface binds it. Whether the guest would dissolve or precipitate isn't tested.", "known_errors": "In our tests on 6 cases at interfaces, twice the area moved the lowest segregation energy by 0.04 eV on average (8% of the mean size, and at most 0.11 eV), and the change in the work of separation by 0.07 eV on average (8% of the mean size, and at most 0.18 eV). Harder searches on other potentials found a form over 0.05 eV lower, in the bulk or at the interface, in none of 20 random cases, and on the faces in 4 of 20. None of those tests had a compound wire or SiO2. ", "lab_check": "Too few measurements could be compared to pass or fail our segregation energies at interfaces. Against the only one, a loosely measured enthalpy at Al's interface with Al₂O₃, r²SCAN bound the guest too weakly, by 57% of the measured size.", "clean_interface": {"method": "r²SCAN", "surface_cells_of_wire_and_partner": [7, 12], "angle_between_their_shortest_lattice_vectors_deg": 10.9, "wire_strain_percent": 0, "partner_principal_strains_percent": [-2.2, -2.2], "wire_thickness_A": 15.2, "partner_thickness_A": 9.9, "wire_atoms_in_a_full_layer": 21, "wire_atoms_added_at_the_interface": 0, "wires_outer_layers": [{"atoms": 21, "spacing_from_the_partners_first_layer_A": 2.14}], "pairs_across_the_interface": {"Co-N": {"shortest_A": 2.03, "within_2.36_A": {"pairs_per_nm2": 7.0, "mean_A": 2.12}}, "Co-Ta": {"shortest_A": 3.08, "within_3.55_A": {"pairs_per_nm2": 3.5, "mean_A": 3.29}}, "Si-N": {"shortest_A": 1.7, "within_2.18_A": {"pairs_per_nm2": 14.0, "mean_A": 1.8}}, "Si-Ta": {"shortest_A": 2.53, "within_3.37_A": {"pairs_per_nm2": 12.8, "mean_A": 3.0}}}, "a_layer_of_the_wire": "It has 3 planes, over which its values are means. The outermost plane is 1.38 Å from the partner's first layer.", "work_of_parting_one_layer_within_the_wire_J_m2": 3.07, "found_by": "learned potentials' searches over translations and the number of the wire's formula units, with the lowest forms relaxed in r²SCAN. The orientation and termination were chosen, and the interface was kept sharp."}, "in_the_perfect_crystal": [{"form": "in place of Co", "r²SCAN": {"site_without_the_guest": {"neighbours": "8 Si at a mean 2.30 Å", "Voronoi_volume_A3": 10.6}, "guest_to_neighbours_A": {"Si": [2.45, 2.45, 2.45, 2.45, 2.45, 2.45, 2.45, 2.45]}, "guest_Voronoi_volume_A3": 12.7, "largest_move_of_the_host_A": 0.15, "guest_Bader_charge_e": -0.8, "guest_Hirshfeld_moment_muB": 0.0}, "PBEsol": {"guest_Hirshfeld_moment_muB": 0.0}, "RPBE": {"guest_Hirshfeld_moment_muB": 0.0}}], "at_the_interface": [{"form": "in place of Co, 1.0 Å from the plane", "such_places_per_nm2": 1.17, "r²SCAN": {"site_without_the_guest": {"neighbours": "2 N at a mean 2.17 Å and 6 Si at a mean 2.40 Å", "Voronoi_volume_A3": 10.7}, "guest_off_that_site_A": 0.46, "guest_to_neighbours_A": {"N": [1.81, 1.88], "Si": [2.42, 2.55, 2.57, 2.64, 2.8, 2.93]}, "guest_Voronoi_volume_A3": 11.2, "largest_move_of_the_host_A": 0.5, "guest_Bader_charge_e": 1.23, "guest_Hirshfeld_moment_muB": 0.0, "segregation_energy_eV": -1.04}, "PBEsol": {"guest_Hirshfeld_moment_muB": 0.0}, "RPBE": {"guest_Hirshfeld_moment_muB": 0.0}}, {"form": "in place of Co, 1.1 Å from the plane", "such_places_per_nm2": 1.17, "r²SCAN": {"site_without_the_guest": {"neighbours": "7 Si at a mean 2.28 Å and 4 Co at a mean 3.48 Å", "Voronoi_volume_A3": 11.5}, "guest_off_that_site_A": 1.02, "guest_to_neighbours_A": {"N": [1.86], "Si": [2.42, 2.44, 2.44, 2.61, 2.65, 2.69, 2.79]}, "guest_Voronoi_volume_A3": 12.3, "largest_move_of_the_host_A": 1.28, "guest_Bader_charge_e": 0.43, "guest_Hirshfeld_moment_muB": 0.0, "segregation_energy_eV": -0.62}}, {"form": "in place of Co, 1.1 Å from the plane", "such_places_per_nm2": 1.17, "r²SCAN": {"site_without_the_guest": {"neighbours": "2 N at a mean 2.29 Å and 7 Si at a mean 2.40 Å", "Voronoi_volume_A3": 10.8}, "guest_off_that_site_A": 0.45, "guest_to_neighbours_A": {"N": [1.88, 1.91], "Si": [2.35, 2.58, 2.58, 2.58, 2.6, 2.65]}, "guest_Voronoi_volume_A3": 11.1, "largest_move_of_the_host_A": 0.27, "guest_Bader_charge_e": 1.03, "guest_Hirshfeld_moment_muB": 0.0, "segregation_energy_eV": -0.49}}, {"form": "in place of Co, 1.5 Å from the plane", "such_places_per_nm2": 1.17, "r²SCAN": {"site_without_the_guest": {"neighbours": "1 N at a mean 2.19 Å and 7 Si at a mean 2.32 Å", "Voronoi_volume_A3": 10.8}, "guest_to_neighbours_A": {"N": [1.86], "Si": [2.42, 2.43, 2.45, 2.47, 2.52, 2.56, 2.67]}, "guest_Voronoi_volume_A3": 12.0, "largest_move_of_the_host_A": 0.27, "guest_Bader_charge_e": 0.31, "guest_Hirshfeld_moment_muB": 0.0, "segregation_energy_eV": -0.14}}, {"form": "in place of Co, 1.4 Å from the plane", "such_places_per_nm2": 1.17, "r²SCAN": {"site_without_the_guest": {"neighbours": "1 N at a mean 2.04 Å and 7 Si at a mean 2.34 Å", "Voronoi_volume_A3": 10.6}, "guest_to_neighbours_A": {"N": [1.83], "Si": [2.4, 2.41, 2.42, 2.47, 2.48, 2.67, 2.68]}, "guest_Voronoi_volume_A3": 12.0, "largest_move_of_the_host_A": 0.22, "guest_Bader_charge_e": 0.34, "guest_Hirshfeld_moment_muB": 0.0, "segregation_energy_eV": 0.04}}, {"form": "in place of Co, 1.3 Å from the plane (the tightest site)", "such_places_per_nm2": 1.17, "r²SCAN": {"site_without_the_guest": {"neighbours": "1 N at a mean 2.03 Å and 7 Si at a mean 2.30 Å", "Voronoi_volume_A3": 10.2}, "guest_to_neighbours_A": {"N": [1.83], "Si": [2.39, 2.43, 2.44, 2.46, 2.47, 2.5, 2.63]}, "guest_Voronoi_volume_A3": 11.6, "largest_move_of_the_host_A": 0.24, "guest_Bader_charge_e": 0.26, "guest_Hirshfeld_moment_muB": 0.0, "segregation_energy_eV": 0.09}}, {"form": "in place of Co, 2.1 Å from the plane (the roomiest site)", "such_places_per_nm2": 1.17, "r²SCAN": {"site_without_the_guest": {"neighbours": "7 Si at a mean 2.28 Å", "Voronoi_volume_A3": 11.6}, "guest_to_neighbours_A": {"Si": [2.28, 2.36, 2.39, 2.4, 2.44, 2.45, 2.48], "N": [3.01, 3.05, 3.15]}, "guest_Voronoi_volume_A3": 13.0, "largest_move_of_the_host_A": 0.28, "guest_Bader_charge_e": -0.8, "guest_Hirshfeld_moment_muB": 0.0, "segregation_energy_eV": 0.38}}], "lowest_form": {"segregation_energy_eV": {"r²SCAN": -1.04, "PBEsol": -1.16, "RPBE": -1.01}, "agreement": "The methods agree on the sign. In r²SCAN, PBEsol and RPBE the interface binds the guest. They span 0.15 eV, or 13% of the largest."}, "cohesion": {"method": "The cell is parted between its two materials by 13 Å of vacuum, with a dipole correction, and relaxed. The change in the work of separation is the guest's energy on the faces less that in its lowest form at the interface (Rice and Wang's measure), so a positive one strengthens it and a negative one embrittles it. This is ideal brittle parting, with no plasticity, and it matters only as far as the guest gathers there. r²SCAN relaxed 2 of the potential's forms on the faces. The two materials stay joined at the cell's second interface.", "lab_check": "This sort missed its lab check, of the sign of a guest's effect on adhesion. With the guest in the lowest form that counted on either face, r²SCAN (in some cases r²SCAN+rVV10) had the right sign in 12 of 13 cases where it lowers a measured adhesion, and in 6 of 11 where it raises one (3 of 11 before we found values on oxides' faces unsound, and stopped counting them). With the guest kept on the wire's face those were 9 of 13 and 9 of 11. Most of the measurements are loose, and a bare face can be far more reactive than a real one.", "doubts": ["Some of these results are doubtful; see the notes after them."], "with_the_guest_on_the_face_of_the_wire": {"form": "in place of Co, 0.2 Å beneath the outermost plane of the face of CoSi2", "r²SCAN": {"site_without_the_guest": {"neighbours": "7 Si at a mean 2.29 Å"}, "guest_off_that_site_A": 0.43, "guest_to_neighbours_A": {"Si": [2.4, 2.4, 2.4, 2.53, 2.53, 2.53, 2.73]}, "largest_move_of_the_host_A": 0.25, "guest_Bader_charge_e": -0.44, "guest_Hirshfeld_moment_muB": 0.0, "change_in_work_function_eV": -0.25, "segregation_energy_eV": -1.47}, "PBEsol": {"guest_Hirshfeld_moment_muB": 0.0}, "RPBE": {"guest_Hirshfeld_moment_muB": 0.0}, "change_in_work_of_separation_eV_per_guest": {"r²SCAN": -0.43, "PBEsol": -0.26, "RPBE": -0.27}, "at_this_coverage": {"r²SCAN": {"J_m2": -0.08, "percent_of_the_clean_work": -2.6}}, "agreement": "The methods agree on the sign. In r²SCAN, PBEsol and RPBE it lowers the work of this parting, which isn't the easiest. They span 0.17 eV, or 40% of the largest."}, "with_the_guest_on_the_face_of_the_other_material": {"form": "1.1 Å beyond the outermost plane of the face of TaN, with one Co site left empty on the other face", "r²SCAN": {"site_without_the_guest": {"neighbours": "7 Si at a mean 2.29 Å"}, "guest_to_neighbours_A": {"N": [1.78, 1.78, 1.78]}, "largest_move_of_the_host_A": 0.2, "guest_Bader_charge_e": 2.24, "guest_Hirshfeld_moment_muB": 0.12, "change_in_work_function_eV": -0.56, "segregation_energy_eV": -2.41}, "PBEsol": {"guest_Hirshfeld_moment_muB": 0.0}, "RPBE": {"guest_Hirshfeld_moment_muB": 0.0}, "change_in_work_of_separation_eV_per_guest": {"r²SCAN": -1.37, "PBEsol": -1.16, "RPBE": -0.85}, "at_this_coverage": {"r²SCAN": {"J_m2": -0.26, "percent_of_the_clean_work": -8.2}}, "agreement": "The methods agree on the sign. In r²SCAN, PBEsol and RPBE it lowers the work of separation of the interface. They span 0.52 eV, or 38% of the largest."}, "notes_on_the_results": {"doubts": ["The clean CoSi2 parts more easily within itself, so this isn't where the joint would break, and its own atoms may also gain by staying on the other face.", "So its faces are metastable, and the value of a guest that disturbs them is unsure by up to about 1.6 eV."]}}, "structure": {"about": "The lowest form at the interface, relaxed in r²SCAN, in Å, from the guest outwards. The interface is normal to z.", "cell": [[9.396, 3.255, 0.0], [-7.517, 6.51, 0.0], [-0.775, 0.227, 25.058]], "atoms": "Si 0.00 0.00 0.00; N 0.86 0.87 1.33; N -0.97 -1.09 1.18; Si 1.77 -1.60 -0.37; Si -2.00 0.65 -1.45; Si 1.72 1.06 -1.59; Si -0.93 2.46 0.18; N -1.79 1.57 1.40; Si -0.45 -2.26 -1.59; Ta 0.65 -0.69 2.66; N 1.89 -1.75 1.33; Si -2.43 -1.62 0.30; Si -0.21 -0.04 -3.22; Ta -0.26 2.04 2.71; Ta -2.16 -0.05 2.65; Co 1.55 3.22 -0.59; Co 3.54 -0.21 -0.94; N 0.00 3.54 1.22; Ta 2.49 1.48 2.58; N -3.66 -0.65 1.22; Co -2.24 2.88 -1.46; N 3.77 0.52 1.14; Ta -1.19 -2.82 2.60; Si 3.54 1.91 0.02; Co -3.98 -0.30 -0.77; Co 1.53 -3.48 -1.56; N 0.04 -3.92 1.32; N 2.83 3.04 1.19; Co 1.65 1.06 -3.85; Si -0.18 -4.31 -0.33; N 0.98 0.96 4.11; Co -2.34 -3.56 -0.81; N -0.92 -1.18 4.10; N -2.70 -3.22 1.17; Co -2.07 1.09 -3.73; Co -0.21 -2.19 -3.85; Ta 3.49 -1.16 2.55; Si -0.27 4.16 -1.77; Ta 1.61 -3.38 2.57; Si 3.49 -2.32 -1.96; Si -4.19 2.06 -0.42; Si 1.66 3.22 -3.11; N -1.85 1.54 4.12; Si 3.56 -0.05 -3.24; N 1.93 -1.74 4.06; Ta -3.08 2.66 2.60; Si -3.96 -0.08 -3.10; Si -2.13 -3.35 -3.17; Ta 1.61 4.18 2.55; Si 1.79 -3.20 -3.66; Si 1.66 -1.04 -4.81; N -4.58 2.10 1.27; Si -0.17 2.14 -4.75; Si -2.08 -1.09 -4.71; Si -2.06 3.35 -3.56; N 4.79 -2.19 1.29; Si 5.18 -1.69 -0.33; N 0.05 3.71 4.07; N -3.73 -0.63 4.05; N 3.79 0.45 4.04; Ta 0.66 -0.65 5.51; Ta -4.97 0.44 2.53; N 0.04 -3.92 4.05; Si 5.36 0.91 -1.74; N 2.86 3.14 4.04; Co -0.12 4.32 -4.04; Ta -0.27 2.07 5.54; Ta -2.16 -0.09 5.52; N -2.77 -3.35 4.04; Co 3.60 -2.12 -4.23; Ta 5.35 0.99 2.56; Co -3.95 -2.19 -3.98; Si -5.89 0.75 -1.56; Ta 2.55 1.53 5.50; Si 3.56 2.16 -4.69; Ta -1.21 -2.82 5.50; Si -0.18 -4.36 -4.79; N -4.65 2.07 4.05; Si -3.91 2.08 -4.79; Si 1.70 1.06 -6.24; Ta 3.48 -1.18 5.48; Si -2.04 1.05 -6.20; Si -0.17 -2.19 -6.24; N 4.75 -2.25 4.04; Ta 1.60 -3.36 5.50; Ta -3.10 2.62 5.51; Ta 6.35 -1.69 2.55; Co -5.84 1.09 -3.82; N 0.99 0.99 6.95; N -0.91 -1.19 6.94; Ta -4.03 -2.26 5.47; Co -0.19 2.13 -7.01; Co 1.70 -1.12 -7.06; Co -2.03 -1.10 -7.00; N -1.84 1.55 6.96; N 1.91 -1.74 6.92; Si 5.53 -1.04 -4.85; Ta -4.98 0.45 5.49; Si -0.14 4.33 -6.33; Si 3.63 -2.19 -6.45; Si -0.16 -0.02 -7.81; N 0.04 3.69 6.93; N -3.71 -0.61 6.92; N 3.80 0.44 6.91; N 0.02 -3.90 6.95; Co 3.57 2.15 -6.97; N -2.78 -3.35 6.88; Co -0.13 -4.33 -7.06; Co -3.91 2.11 -7.05; Si 5.48 1.06 -6.29; Ta 0.66 -0.64 8.36; Ta 6.31 -1.72 5.47; Si 1.70 3.23 -7.75; Si -5.80 1.06 -6.22; Si 3.59 -0.02 -7.80; N -4.66 2.09 6.96; N 4.73 -2.25 6.91; Ta -0.26 2.05 8.44; Ta -2.11 -0.06 8.44; Si -3.92 -0.06 -7.77; Si 1.74 -3.29 -7.89; Si -2.03 3.22 -7.86; Si -2.01 -3.25 -7.86; Ta 2.57 1.49 8.44; Ta -1.25 -2.81 8.42; Co 5.51 -1.09 -7.12; Ta 3.45 -1.17 8.38; Ta 1.56 -3.35 8.44; Ta -3.09 2.67 8.45; Ta -4.01 -2.23 8.32; N -6.53 -0.11 6.95; Si -0.18 2.13 -9.31; Si 1.73 -1.15 -9.35; Ta -7.79 0.98 5.50; Si -1.99 -1.11 -9.31; Ta -4.97 0.46 8.43; N -0.84 -1.19 9.77; N 1.00 0.91 9.81; Co -0.12 -0.04 -10.10; N 1.91 -1.69 9.79; N -1.85 1.60 9.84; Si 3.61 2.08 -9.26; Si -0.17 -4.33 -9.34; Si -3.86 2.15 -9.34; N -3.67 -0.64 9.65; N -0.08 3.68 9.79; N -0.04 -3.96 9.69; N 3.94 0.45 9.76; Ta 6.31 -1.75 8.33; Co 1.69 3.21 -10.03; Co 3.59 -0.05 -10.10; Co -3.88 -0.07 -10.07; Co -2.01 3.25 -10.18; Co -2.02 -3.25 -10.20; Si 0.82 -0.72 10.87; Co 1.76 -3.30 -10.27; Si 5.51 -1.10 -9.39; N -4.67 2.10 9.70; N 4.72 -2.14 9.71; Si 1.74 1.08 -10.87; Si -1.99 1.07 -10.86; Si -0.16 -2.16 -10.97; Si -0.81 2.48 11.02; Ta -7.81 0.94 8.44; N 6.53 -0.13 9.60; Si -3.04 -0.82 11.24; N -6.52 -0.12 9.69; Si 3.67 -2.19 -10.98; Si 5.15 -0.65 10.58; Co -1.00 -1.73 11.70; Co 1.04 1.33 11.79; Si -0.65 -4.05 11.30; Si 2.86 2.76 11.35; Si -5.80 0.97 -10.51; Co 2.85 -1.84 11.65; Si 5.47 1.03 -10.92; Co -2.67 1.30 11.94; Si -0.05 0.08 -12.34; Si -4.66 2.36 11.38; Co 4.47 1.18 11.83; Si 3.53 -0.07 -12.30; Si 1.80 3.24 -12.30; Si -3.83 -0.02 -12.32; Si 1.75 -2.97 -12.50; Si -2.03 -3.22 -12.49; Si -1.95 3.32 -12.48; Si 7.40 -2.17 -10.93; Co 6.82 -1.92 11.84; Co -6.46 1.52 12.45"}, "run_times": ["relaxations with the learned potential PET-MAD, which propose the guest's sites, 3 runs (96 to 189 atoms): 59 to 696 s each on 16 vCPUs (AMD EPYC).", "r²SCAN relaxation, 12 runs (96 to 189 atoms): 70 to 1,467 s each on 8 vCPUs (AMD EPYC, Intel Xeon).", "r²SCAN single point, with a search for lower electronic states, in the DFT code, 2 runs (96 atoms): 462 to 477 s each on 8 vCPUs (AMD EPYC).", "PBEsol stresses of the perfect crystal, for its lattice, in the DFT code (3 atoms): 6 s on 16 vCPUs (AMD EPYC).", "PBEsol single point, with a search for lower electronic states, in the DFT code, 2 runs (96 atoms): 275 to 311 s each on 8 vCPUs (AMD EPYC).", "RPBE stresses of the perfect crystal, for its lattice, in the DFT code (3 atoms): 6 s on 16 vCPUs (AMD EPYC).", "RPBE single point, with a search for lower electronic states, in the DFT code, 2 runs (96 atoms): 225 to 267 s each on 8 vCPUs (AMD EPYC, Intel Xeon).", "r²SCAN single point, with a search for lower electronic states, in the DFT code, 2 runs (189 atoms): 2,053 to 3,521 s each on 16 vCPUs (AMD EPYC, Intel Xeon).", "r²SCAN single point, with a search for lower electronic states, in the DFT code, 9 runs (189 atoms): 70 to 285 s each on one H200.", "PBEsol single point, with a search for lower electronic states, in the DFT code, 5 runs (189 atoms): 30 to 63 s each on one H200.", "RPBE single point, with a search for lower electronic states, in the DFT code, 5 runs (189 atoms): 33 to 115 s each on one H200.", "r²SCAN relaxation, 4 runs (189 atoms): 17 to 26 s each on one H200."]}